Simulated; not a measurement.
{"formula": "Na2CoP2O7", "space_group": "P4_2/mnm", "property": "magnetic ground state among collinear orders", "method": {"name": "r²SCAN+U (U = 2.3 eV on Co)", "program": "dft", "known_error": "On oxides and halides with a U in our tests, it told rightly whether a magnet has a net moment or is an antiferromagnet in 158 of 184, missed measured ordered moments by 0.3 μB on average, and gave an order to 10 of 11 that really have none. Its competing phases and elements may have used any of our builds. Put on one zero, their energies agreed within 0.13 meV per atom in nine of ten, but about one magnetic run in fifty ended in another state."}, "notes": ["The moments are spins alone, and a site's is that within a sphere whose radius is about 0.4 of its atom's shortest bond.", "A real form can lie above another if it is made at high pressure or temperature. DFT can also misrank two forms, as r²SCAN puts rutile above anatase, and hcp Co above bcc.", "In our tests on oxides, the gap in r²SCAN with a U missed measured ones by 0.5 eV on average, and was about as often too wide as too narrow."], "caution": "Some of these results are doubtful; see the notes after them.", "values": {"magnetic_order": "antiferromagnetic", "kind_of_order_is_decided_in_this_method": true, "net_moment_μB_per_formula_unit": 0.0, "site_moments_μB": {"Co": [2.52, -2.52]}, "list_of_orders": [{"order": "the ground state's order (spins opposed in all of the Co–Co pairs at 5.13 Å and all at 5.48 Å)", "energy_meV_per_magnetic_atom": -4.9}, {"order": "spins opposed in half of the Co–Co pairs at 5.13 Å and all at 5.48 Å", "energy_meV_per_magnetic_atom": -4.8}, {"order": "spins opposed in none of the Co–Co pairs at 5.13 Å and all at 5.48 Å", "energy_meV_per_magnetic_atom": -4.6}, {"order": "spins opposed in all of the Co–Co pairs at 5.13 Å and half at 5.48 Å", "energy_meV_per_magnetic_atom": -2.7}, {"order": "parallel spins", "energy_meV_per_magnetic_atom": 0}]}, "structure": {"cell": {"a": 7.751, "c": 10.257}, "sites": [["Na", "4f", 0.1451, 0.1451, 0], ["Na", "4g", 0.3064, 0.6936, 0], ["Co", "4d", 0, 0.5, 0.25], ["P", "8j", 0.3616, 0.3616, 0.2083], ["O", "4e", 0, 0, 0.3478], ["O", "8j", 0.3627, 0.3627, 0.3548], ["O", "16k", 0.0803, 0.6935, 0.3561]], "relaxed_in": "r²SCAN+U (U = 2.3 eV on Co)", "starting_structure": "a calculated one from the Materials Project"}, "ground_state": {"method": "r²SCAN+U", "program": "dft", "energy_above_hull_meV_per_atom": 11}, "notes_on_the_results": {"notes": ["By their coarse meshes of k-points, the list's energies can be several meV off.", "The crystal lies 11 meV per atom above another structure of this formula, one built by analogy with a form of Na₂ZnP₂O₇, in space group P2_1/c.", "Spins are opposed in all of the Co–Co pairs at 5.13 Å and in all at 5.48 Å. The spins form alternating (101) layers, 3.1 Å apart.", "This is the lowest state found from ten collinear starts. The list's distances and energies, per Co, are from rougher runs with fewer k-points, on the structure relaxed from parallel spins. With the full k-points, and relaxed only where that promised a gain, this state lies 4.9 meV per Co below parallel spins. Relaxing this order promised next to no gain, so its structure is the one to which the parallel start relaxed. The list leaves out further states, from −2.5 up.", "The electrons with a U may settle in several states, and this is the lowest that a search found in this cell."]}}